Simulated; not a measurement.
{"formula": "FeCoPt6", "space_group": "P4/mmm", "property": "magnetic ground state among collinear orders", "method": {"name": "r²SCAN", "program": "dft", "known_error": "On metals of V to Ni other than oxides and halides in our tests, it told rightly whether a magnet has a net moment or is an antiferromagnet in 82 of 96, made strong magnets' net moments 14% too large on average, and gave moments to 13 of 22 that have no magnetic order. Its competing phases and elements may have used any of our builds. Put on one zero, their energies agreed within 0.13 meV per atom in nine of ten, but about one magnetic run in fifty ended in another state."}, "notes": ["The moments are spins alone, and a site's is that within a sphere whose radius is about 0.4 of its atom's shortest bond.", "A label such as Pt3 counts that element's sites, in the structure's order.", "The values with spin–orbit coupling rest on a further run, with no atom moved and the spins started along c. All the others leave it out.", "r²SCAN puts the magnetic metals Cr, Fe and Co too low in energy beside many of their compounds, so one that has been made can seem unstable, most of all where that element is among its competing phases.", "Plain r²SCAN's moments in the antiferromagnetic metals that we tested were about right where the measured ones are large, but 1 to 2 μB too high where those are about 2 μB or less. Plain r²SCAN also gives moments, small or large, to many metals that have no magnetic order."], "caution": "Some of these results are doubtful; see the notes after them.", "structure": {"cell": {"a": 3.872, "c": 7.765}, "sites": [["Fe", "1a", 0, 0, 0], ["Co", "1b", 0, 0, 0.5], ["Pt", "1c", 0.5, 0.5, 0], ["Pt", "1d", 0.5, 0.5, 0.5], ["Pt", "4i", 0, 0.5, 0.2497]], "relaxed_in": "r²SCAN", "starting_structure": "a calculated one from the Alexandria database"}, "values": {"magnetic_order": "antiferromagnetic", "kind_of_order_is_decided_in_this_method": true, "net_moment_μB_per_formula_unit": 0.0, "site_moments_μB": {"Fe": [3.57, -3.57], "Co": [2.35, -2.35], "Pt3": [0.12, -0.12, 0.0]}, "with_spin_orbit": {"sizes_of_spin_moments_μB": {"Fe": 3.55, "Co": 2.34}}, "without_it_on_the_same_k_points": {"sizes_of_spin_moments_μB": {"Fe": 3.57, "Co": 2.36}}, "list_of_orders": [{"order": "the ground state's order (spins opposed in none of the Co–Fe pairs at 3.88 Å, half of the Fe–Fe pairs at 3.88 Å and half of the Co–Co pairs at 3.88 Å)", "energy_meV_per_magnetic_atom": -3.0}, {"order": "parallel spins", "energy_meV_per_magnetic_atom": 0}, {"order": "spins opposed in all of the Co–Fe pairs at 3.88 Å, half of the Fe–Fe pairs at 3.88 Å and half of the Co–Co pairs at 3.88 Å", "energy_meV_per_magnetic_atom": 4.3}, {"order": "Co opposed to Fe (spins opposed in all of the Co–Fe pairs at 3.88 Å, none of the Fe–Fe pairs at 3.88 Å and none of the Co–Co pairs at 3.88 Å)", "energy_meV_per_magnetic_atom": 6.7}]}, "ground_state": {"method": "r²SCAN", "program": "dft", "energy_above_hull_meV_per_atom": 2}, "notes_on_the_results": {"notes": ["By their coarse meshes of k-points, the list's energies can be several meV off.", "Spins are opposed in half of the Co–Co pairs at 3.87 Å and in half of the Fe–Fe pairs at 3.87 Å. The spins form alternating (100) layers, 3.9 Å apart.", "This is the lowest state found from 13 collinear starts. The list's distances and energies, per Fe or Co atom, are from rougher runs with fewer k-points, on the structure relaxed from parallel spins. With the two compared states relaxed and with the full k-points, this state lies 11.5 meV per Fe or Co atom below parallel spins. The list leaves out further states, from +17.1 up.", "In its magnetic order, a distortion strains the crystal by up to 0.2% and shifts atoms by up to 0.02 Å, which is averaged out in the structure that is given."]}}